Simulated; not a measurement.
{"formula": "Sr2Ru0.467Rh0.533O4", "space_group": "I4/mmm", "property": "random alloy", "of": {"alloy": "Sr2Ru1-xRhxO4", "x": 0.533}, "method": {"name": "r²SCAN on a special quasirandom cell of 105 atoms, at 0 K and without the entropy of mixing", "program": "The DFT code, and icet 4.0 for the arrangement", "known_error": "We have no test on such alloys, and in our tests on eight alloys of two metals, the mixing energy missed the measured or fitted one by 17 meV per atom on average, and by 48 in Cu–Au."}, "notes": ["In our tests two codes' mixing energies differed by up to 1.3 meV per atom, which here would be 0.04 eV in the interaction parameter.", "In our tests on metals, r²SCAN made strong magnets' moments 14% too large on average, and gave moments to many that have no magnetic order, which can also shift a mixing energy.", "Without a U, r²SCAN's gap in a compound with moments on an open d shell can be several times too narrow, or missing.", "The cell has only 15 shared sites, so it is a rough stand-in for a random alloy.", "The distances are means over each shared site's 6 nearest atoms.", "The formation energy is relative to fcc Sr (ferromagnetic in r²SCAN, unlike the real metal; the moments lower that metal by about 8 meV per Sr atom), fcc Rh, hcp Ru and O₂ molecules."], "caution": "Some of these results are doubtful; see the notes after them.", "values": {"mixing_energy_meV_per_atom": -27.8, "interaction_parameter_eV_per_shared_site": -0.781, "formation_energy_eV_per_atom": -2.302, "net_spin_moment_μB_per_atom": 0.21, "mean_sizes_of_spin_moments_in_atomic_spheres_μB": {"Rh": 0.26, "Ru": 1.36, "O": 0.09}, "density_g_per_cm3": 5.88, "volume_Å3_per_atom": 13.77, "volume_above_vegards_law_percent": 0.6, "mean_nearest_neighbour_distances_Å": {"Ru–O": 1.96, "Rh–O": 2.02}}, "structure": {"cell": {"a": 3.888, "c": 12.75}, "sites": [["Sr", "4e", 0, 0, 0.3534], [{"Ru": 0.467, "Rh": 0.533}, "2a", 0, 0, 0], ["O", "4c", 0, 0.5, 0], ["O", "4e", 0, 0, 0.1604]], "relaxed_in": "r²SCAN", "starting_structure": "one between the relaxed Sr2RuO4 and Sr2RhO4, both begun in the structure of Sr2RuO4, which is a measured one from the Crystallography Open Database"}, "ground_state": {"method": "r²SCAN", "program": "dft", "energy_above_hull_meV_per_atom": 0}, "notes_on_the_results": {"notes": ["Those differ slightly, which adds to the error of any difference between the runs, and can by itself fail a check.", "By a learned potential, Sr2RuO4 would distort in this structure and gain 2 meV per atom. Its energy and volume leave that out, while the alloy's cell was free to distort, so the mixing energy may be too low, and the departure from Vegard's law may be the distortion's.", "By a learned potential, Sr2RhO4 would distort in this structure and gain 15 meV per atom. Its energy and volume leave that out, while the alloy's cell was free to distort, so the mixing energy may be too low, and the departure from Vegard's law may be the distortion's.", "Among measured and predicted phases the hull is of Sr6RhRu2O12 (C2/m) and Sr8Rh3RuO16 (I-4), and lies 24 meV per atom below the end members in this structure, from which the mixing energy is taken. The alloy lies below that hull.", "The mixing energy takes the end members on the cell's own k-points, and would be −27.7 meV per atom with them on their usual meshes. In our tests on small cells of metals, the k-points left errors of up to 4 meV per atom in the mixing energy.", "The cell's spins were started in the ferromagnetic order that was found for Sr2RuO4, but any on Rh as they lie in Sr2RhO4. No other start was tried, so a lower state may exist, and a real alloy's spins may be disordered. The mixing energy is taken from each end member's own lowest state, which for Sr2RhO4 is ferromagnetic.", "Spin–orbit coupling is left out, though it is strong on Rh and Ru, and can change or remove the moments, and with them the order and any gap.", "The structure is the supercell's average, in Sr2RuO4's symmetry, and the atoms lie up to 0.39 Å from its sites. A learned potential took the relaxation's first steps, and DFT finished it."]}, "run_times": {"this_property": ["r²SCAN single point, 7 runs: from 3 s (7 atoms, 288 k-points, light settings) to 15 s (14 atoms, 144 k-points, spin-polarised, light settings) on 4 vCPUs (AMD EPYC), summing to 57 s.", "r²SCAN single point, 5 runs (spin-polarised): from 10 s (14 atoms, 144 k-points, light settings) to 59 s (28 atoms, 400 k-points) on 16 vCPUs (AMD EPYC), summing to 1.8 min.", "r²SCAN relaxation, 3 runs (spin-polarised): from 7 s (7 atoms, 972 k-points, 5 steps) to 34 s (28 atoms, 120 k-points, 5 steps) on 16 vCPUs (AMD EPYC), summing to 49 s.", "r²SCAN single point with band energies, 2 runs (7 atoms, 1,600 k-points, spin-polarised): 11 s (bands at 7 k-points) and 14 s (bands at 210 k-points) on 16 vCPUs (AMD EPYC).", "The learned potential PET-MAD, first guess at the structure, which DFT may not use (7 atoms): 9 s on 4 vCPUs (AMD EPYC).", "r²SCAN single point, 11 runs: from 6 s (7 atoms, 100 k-points, spin-polarised) to 21 s (7 atoms, 972 k-points, spin-polarised) on 4 vCPUs (AMD EPYC), summing to 2.0 min.", "r²SCAN single point, 6 runs (spin-polarised): from 5 s (14 atoms, 144 k-points, light settings) to 35 s (7 atoms, 1,200 k-points) on 16 vCPUs (AMD EPYC), summing to 1.8 min.", "r²SCAN single point (105 atoms, 80 k-points, spin-polarised): 7.5 min on 32 vCPUs (AMD EPYC).", "r²SCAN relaxation, 4 runs (spin-polarised): from 9 s (7 atoms, 400 k-points, 5 steps) to 13 min (105 atoms, 36 k-points, 6 steps) on 16 vCPUs (AMD EPYC), summing to 13 min.", "r²SCAN single point (14 atoms, 128 k-points, spin-polarised, light settings): 71 s on 16 vCPUs (AMD EPYC).", "r²SCAN single point with band energies (7 atoms, 972 k-points, bands at 210 k-points, spin-polarised): 13 s on 16 vCPUs (AMD EPYC).", "r²SCAN single point with band energies, 3 runs (105 atoms, 80 k-points, spin-polarised): from 12 min (bands at 81 k-points) to 17 min (bands at 56 k-points) on 32 vCPUs (AMD EPYC), summing to 45 min.", "The learned potential PET-OMat, relaxations of the shaken end members, with the choice of their supercell (105 atoms): 92 s on 4 vCPUs (AMD EPYC).", "icet and the learned potential PET-OMat, search for a special quasirandom structure, and its relaxation to start DFT from (105 atoms): 93 s on 4 vCPUs (AMD EPYC).", "Together these used 34 vCPU-hours.", "Its runs, timed or not, include those on its pure end members."]}}